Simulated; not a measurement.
{"formula": "SmRu2", "space_group": "P6_3/mmc", "property": "magnetic ordering temperature, exchange couplings and magnons", "method": {"name": "r²SCAN linear response, with a classical Monte Carlo", "program": "Our DFT code and UppASD 6.0.2"}, "notes": ["The spins are turned slightly, with all the electrons free to relax, and the energy is mapped on E = −Σ J e·e over pairs of unit vectors, so a positive J favours parallel spins.", "The Curie–Weiss temperature is much rougher than an ordering temperature, and can have the wrong sign where couplings compete.", "A coupling's neighbours are the number of such pairs that an atom of its first site has, on average.", "An element's sites are numbered as they come in the structure.", "The remaining notes are on the crystal's structure and ground state.", "Sm is calculated as trivalent, with its 4f electrons held in the core, so their moment and levels are left out. Its PAW file is pslibrary's, regenerated with an added f projector that was set by agreement with VASP."], "caution": "Some of these results are doubtful; see the notes after them.", "structure": {"cell": {"a": 5.261, "c": 9.059}, "sites": [["Sm", "4f", "1/3", "2/3", 0.0668], ["Ru", "2a", 0, 0, 0], ["Ru", "6h", 0.8306, 0.6612, 0.25]], "relaxed_in": "r²SCAN", "starting_structure": "a calculated one from the Materials Project"}, "values": {"neel_temperature_without_4f_moments_K": 131, "mean_field_temperature_without_4f_moments_K": 177, "curie_weiss_temperature_without_4f_moments_K": 113, "model_keeps_the_order": true, "magnon_bandwidth_meV": 368, "fastest_magnon_speed_km_per_s": null, "mean_spins_with_what_they_induce_μB": {"Ru2": 0.38}, "chief_couplings": [{"pair": "Ru2–Ru2", "distance_Å": 2.59, "neighbours": 2, "spins": "parallel", "J_meV": 8.4}, {"pair": "Ru2–Ru2", "distance_Å": 2.67, "neighbours": 2, "spins": "parallel", "J_meV": 7.1}, {"pair": "Ru2–Ru2", "distance_Å": 4.56, "neighbours": 4, "spins": "parallel", "J_meV": -1.6}, {"pair": "Ru2–Ru2", "distance_Å": 4.79, "neighbours": 4, "spins": "opposed", "J_meV": -0.7}, {"pair": "Ru2–Ru2", "distance_Å": 5.26, "neighbours": 4, "spins": "parallel", "J_meV": 3.2}, {"pair": "Ru2–Ru2", "distance_Å": 5.26, "neighbours": 2, "spins": "parallel", "J_meV": -1.1}, {"pair": "Ru2–Ru2", "distance_Å": 5.44, "neighbours": 4, "spins": "opposed", "J_meV": -1.3}, {"pair": "Ru2–Ru2", "distance_Å": 7.85, "neighbours": 2, "spins": "parallel", "J_meV": 1.1}]}, "ground_state": {"method": "r²SCAN", "program": "our DFT code", "energy_above_hull_meV_per_atom": 0, "magnetic_order_without_4f_moments": "antiferromagnetic", "kind_of_order_is_decided_in_this_method": false}, "notes_on_the_results": {"notes": ["In this calculation it is a metal. The 4f spins of Sm are left out, since those electrons are held in the core. So these results are for the other spins alone. In the real crystal the 4f spins couple to those, which can change the order, its temperature and its magnons, most where the other spins' own couplings are weak.", "All of one atom's couplings add up to: Ru2 +45.8 meV. In such a sum each counts as positive where it favours this order. The model fades them out between 12 and 24 Å, and each sum is of the faded ones, though the chief couplings are given whole. In the model, parallel spins lie 8.4 meV per spin above this order, with the structure held.", "In the model this order is stable against every small turn, so no spiral, canting or other order lies lower.", "Moments this small change their size as they turn, which the model leaves out, so the temperatures may be wrong by a factor of two or more. Couplings that oppose this order cancel 31% of those that favour it. The Monte Carlo's figure is sensitive to errors in that share.", "The magnons are from linear spin-wave theory without anisotropy. The long waves' speed in the slowest direction couldn't be settled. The higher magnons would be broadened by the electrons' spin flips. The model holds these small moments at a fixed size, so its magnons may be far off.", "The response is on a k-mesh of 600 points, with a smearing of 0.1 eV.", "A metal's distant couplings converge slowly. In our test on 142 metals of up to 16 atoms, by the force theorem, a k-mesh 1.5 times as fine, with the couplings faded out by 36 Å, changed the mean-field temperature by a median 1%. It changed those stiffnesses and magnon speeds that we would give as values by a median 3%, and one in ten by over 14%, and it reversed the order's stability against small turns in 9 of the metals.", "The state that began with all its spins parallel has lost its moments, and lies 0.67 meV per spin above this order in r²SCAN, which is far less than parallel spins do in the model. The long magnons' speed rests on that energy, so the model's, 44 km/s, isn't given as a value.", "The remaining notes are on the crystal's structure and ground state.", "Learned potentials relaxed some other structures of this formula and put them higher, and DFT didn't calculate them, so one may still be lower.", "The magnetic order is undecided, since the lowest states are too close to rank with confidence. DFT often gives a metal weak moments, outside its 4f shells, that the real one lacks, so this one's may not be real.", "The ground state leaves out spin–orbit coupling, which is strong on Ru, and can change or remove the moments, and with them the order and any gap."]}, "run_times": {"this_property": ["Our DFT code, r²SCAN single point (12 atoms, 75 k-points, spin-polarised, light settings): 20 s on 4 vCPUs (AMD EPYC).", "Our DFT code, r²SCAN single point with exchange couplings (12 atoms, 600 k-points, spin-polarised): 34 min on 16 vCPUs (Intel Xeon).", "UppASD, classical Heisenberg Monte Carlo temperature scan with the model's ground state and spin waves (6 spins and 4,674 couplings per cell, supercells of some thousands of spins): 8.3 min on 4 vCPUs (Intel Xeon).", "Together these used 9.7 vCPU-hours."]}}